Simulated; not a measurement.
{"formula": "Mg7Sn2Bi2", "space_group": "Cmmm", "property": "spin–orbit splittings at the band edges", "method": {"name": "r²SCAN with spin–orbit coupling", "program": "dft", "known_error": "In our tests on 11 semiconductors with no atom heavier than tellurium, r²SCAN's split-off energies were typically 5% under the measured ones (in Carrier and Wei, arXiv:cond-mat/0403409), while its gaps are usually too narrow, and its spin splittings have had only one test against measurement (Sakano et al., arXiv:1205.3005)."}, "notes": ["The bands, and so the gap, were made self-consistent with spin–orbit coupling, with no atom moved.", "The remaining notes are on the crystal's structure and ground state.", "Without spin–orbit coupling, the gap in r²SCAN of a compound of Pb, Bi or Po can be far wider than the real one, as it is in PbTe and Bi₂Te₃."], "structure": {"cell": {"a": 9.383, "b": 9.742, "c": 6.851}, "sites": [["Mg", "2a", 0, 0, 0], ["Mg", "4l", 0, 0.5, 0.2725], ["Mg", "8m", 0.25, 0.25, 0.2442], ["Sn", "4i", 0, 0.2777, 0], ["Bi", "4h", 0.2241, 0, 0.5]], "relaxed_in": "r²SCAN", "starting_structure": "a calculated one from the Alexandria database"}, "values": {"r²SCAN_gap_without_the_coupling_eV": 0.09, "r²SCAN_gap_with_the_coupling_eV": 0.0}, "ground_state": {"method": "r²SCAN", "program": "dft", "energy_above_hull_meV_per_atom": 63, "magnetic_order": "none"}, "notes_on_the_results": {"notes": ["With the coupling any gap is under 0.05 eV in this functional, so there are no band edges to tell of."]}, "run_times": {"this_property": ["r²SCAN+SOC single point with band energies (11 atoms, 48 k-points, with a search for the band edges over many further k-points): 30 s on 16 vCPUs (AMD EPYC)."]}}